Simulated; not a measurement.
{"formula": "K2MnAuBr6", "space_group": "I4/m", "property": "effective masses", "method": {"name": "r²SCAN+U+rVV10 without spin–orbit coupling or phonons, as the bare bands' conductivity masses, averaged over each edge's carriers at 300 K", "program": "The DFT code and BoltzTraP2 26.3.1", "known_error": "We have no test on magnets, whose masses depend strongly on the functional and the U."}, "notes": ["A carrier's mass is the harmonic mean over directions.", "The distance to the next band is the least at one k-point, among the states within 0.1 eV of the edge.", "A density-of-states mass is that of one band with both spins which would hold as many carriers.", "The moments are held in their order, which a real crystal may have lost at 300 K. Another order, even of nearly the same energy, can halve or double a heavy mass.", "These masses can depend strongly on the U, and with the same U two codes differed by a quarter in one of our tests. Real carriers in such a crystal may hop as small polarons, which are left out.", "Coordinates of k are in the reciprocal axes of the conventional cell.", "The remaining notes are on the crystal's structure and ground state.", "r²SCAN+U+rVV10 can choose the wrong magnetic order, or give one to a crystal that really has none."], "caution": "Some of these results are doubtful; see the notes after them.", "values": {"electron_mass_mₑ": 0.63, "electron_masses_by_direction_mₑ": {"in the ab plane": 0.42, "along c": 40}, "electron_density_of_states_mass_mₑ": 2.0, "effective_density_of_conduction_states_at_300_K_per_cm3": 7e+19, "conduction_bottom_at": "near k = (0.5, 0, 0)", "distance_to_the_next_conduction_band_of_its_spin_eV": 2.68, "distance_to_the_conduction_bottom_of_the_other_spin_eV": 2.01, "hole_mass_mₑ": 0.72, "hole_masses_by_direction_mₑ": {"in the ab plane": 1.9, "along c": 0.32}, "hole_density_of_states_mass_mₑ": 1.3, "effective_density_of_valence_states_at_300_K_per_cm3": 3.8e+19, "valence_top_at": "near k = (0.18, 0.01, 0)", "distance_to_the_next_valence_band_of_its_spin_eV": 0.93, "distance_to_the_valence_top_of_the_other_spin_eV": 0.16}, "structure": {"cell": {"a": 7.188, "c": 11.51}, "sites": [["K", "4d", 0, 0.5, 0.25], ["Mn", "2a", 0, 0, 0], ["Au", "2b", 0, 0, 0.5], ["Br", "4e", 0, 0, 0.2239], ["Br", "8h", 0.1881, 0.3227, 0]], "relaxed_in": "r²SCAN+U+rVV10 (U = 1.7 eV on Mn)", "starting_structure": "a calculated one from the Alexandria database"}, "ground_state": {"method": "r²SCAN+U+rVV10", "program": "dft", "energy_above_hull_meV_per_atom": 68, "magnetic_order": "ferrimagnetic", "kind_of_order_is_decided_in_this_method": false}, "notes_on_the_results": {"notes": ["The conduction band comes within 0.02 eV of its bottom at a point near k = (0.5, 0, 0.1) too.", "The gap of these bands, 0.39 eV, is well under HSE06's, 0.92, but HSE06 can overstate the gaps of such compounds, so either may be the nearer.", "The real crystal may be a metal, without these band edges.", "The remaining notes are on the crystal's structure and ground state.", "The crystal's relaxation moved far from the starting structure.", "The crystal's relaxation began in space group P-1 with 10 atoms in the primitive cell, and ended within 0.03 Å of the higher symmetry of space group I4/m.", "The magnetic order is undecided, since the lowest states are too close to rank with confidence.", "The gap depends on the order: in r²SCAN+U+rVV10 and on the same k-points, another state, with opposed spins and no net moment, has a gap that is 0.15 eV wider.", "The crystal has moments on Au, which has no U, and in our tests on such compounds the gap in r²SCAN+U+rVV10 was typically a third of HSE06's."]}, "run_times": {"this_property": ["r²SCAN+U+rVV10 single point with band energies, 6 runs (10 atoms, 180 k-points, spin-polarised): from 10 s (bands at 2 k-points) to 55 s (bands at 267 k-points) on 16 vCPUs, summing to 3.1 min.", "BoltzTraP2, band interpolation and Boltzmann transport (10 atoms, 3 bands, 592 irreducible k-points): 8 s on 4 vCPUs (Intel Xeon).", "Together these used 50 vCPU-minutes."]}}